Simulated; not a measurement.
{"formula": "RbLaO2", "space_group": "R-3m", "property": "electronic permittivity and Born charges", "method": {"name": "HSE06 perturbation theory, with the ions held, on the structure from r²SCAN", "program": "dft", "known_error": "In our tests of HSE06 on 19 crystals without moments, the electronic permittivity was typically 2% from the measured one, and at worst 35% too low."}, "notes": ["The indices and the reflectance, at normal incidence, hold well below the gap and above the vibrations, and the polarisability is by Clausius and Mossotti's relation. A single permittivity is a mean over directions, and the single index and the reflectance follow from the mean electronic permittivity. The principal indices are listed lowest first, and the birefringence is their spread.", "Tensors have x along a and y in the plane of a and b, and a Born tensor is that of the atom at its site's listed position, with a row for each direction of the field.", "The structure's stability wasn't tested in HSE06.", "The remaining notes are on the crystal's structure and ground state.", "The gap in r²SCAN is typically 20 to 30% too narrow, by our tests."], "values": {"electronic_permittivity": 3.37, "refractive_index": 1.84, "principal_refractive_indices": [1.747, 1.879, 1.879], "birefringence": 0.132, "reflectance_below_the_gap": 0.087, "electronic_polarisability_Å3_per_formula_unit": 8.34, "electronic_permittivity_tensor": [[3.53, 0, 0], [0, 3.53, 0], [0, 0, 3.05]], "born_charges_e": [{"site": "Rb", "mean": 1.24, "tensor": [[1.07, 0, 0], [0, 1.07, 0], [0, 0, 1.57]]}, {"site": "La", "mean": 3.81, "tensor": [[4.43, 0, 0], [0, 4.43, 0], [0, 0, 2.57]]}, {"site": "O", "mean": -2.53, "tensor": [[-2.75, 0, 0], [0, -2.75, 0], [0, 0, -2.07]]}]}, "structure": {"cell": {"a": 3.738, "c": 19.607}, "sites": [["Rb", "3a", 0, 0, 0], ["La", "3b", 0, 0, 0.5], ["O", "6c", 0, 0, 0.2275]], "relaxed_in": "r²SCAN", "starting_structure": "a measured one from the Crystallography Open Database"}, "ground_state": {"method": "r²SCAN", "program": "dft", "energy_above_hull_meV_per_atom": 0, "magnetic_order": "none"}, "run_times": {"this_property": ["HSE06 single point (4 atoms, 32 k-points): 6 s on 16 vCPUs (Intel Xeon).", "HSE06 DFPT permittivity and Born charges with their ground state (4 atoms, 32 k-points, further k-points of its own for the field's response): 8 s on 16 vCPUs (AMD EPYC).", "Together these used 3.7 vCPU-minutes."]}}